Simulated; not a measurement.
{"what": "Modifying a surface, as before an etch: added S, on bare Au(100)", "coverage": "16 S atoms in the cell, which is 11.9 per nm², or 1 for each (1×1) cell of the unreconstructed face", "series": "The coverage changes, through 1, 4, 8, 12, 16 and 24 in the cell.", "method": "Plane-wave PAW DFT in our DFT code, with a smooth cutoff centred on 570 eV, a Γ-centred 3×3 mesh, a dipole correction, and Gaussian smearing of 0.2 eV, extrapolated to zero. Slabs and gases were relaxed in r²SCAN+rVV10. RPBE and rev-vdW-DF2 are single points on the r²SCAN+rVV10 structures and lattice, and of those only rev-vdW-DF2 has dispersion. The cell keeps the untreated lattice, so a modified layer can be strained. Energies have no zero-point, thermal or spin–orbit terms, and none is a barrier. Each slab's energy had a search for lower electronic states, spin-polarised ones included. Each gas is the lowest of a few shapes, in each functional's own lowest spin, which needn't be the measured ground state.", "starting_surface": "Au₈₀, over 134.5 Å². The slab was cut from the bulk crystal, with 5 atomic layers. The lowest 2 are held at the bulk's places. It lacks any reconstruction that needs a larger cell or another number of atoms, which the real clean face can have.", "search": "Basin hopping with short anneals, on the learned potentials PET-MAD-XS and PET-MAD-S (1.6), which have no spin, tried 34,610 structures, with the added atoms on the surface, in its bonds and beneath it. From the lowest, 200 more were tried on another learned potential. The lowest structures on like materials, at a lower coverage (repeated at other sites), at a neighbouring coverage (after a further search) and with other added elements were also tried here, first on a learned potential. The surface's own atoms could move, but none was added or lost. A structure didn't count if a molecule had come off, if two like added atoms had bonded, if one lay among the held atoms, or if it stood over 6 Å above the starting top. DFT calculated 23 of them and relaxed 12, with PET-MAD-S choosing the optimiser's steps. DFT ranked them without spin, apart from the few that had a search for lower states. The lowest in this cell needn't be the real surface's form, nor one that it can reach.", "known_errors": "This kind's check against measurements passed for structures, and missed for energies and levels. In r²SCAN+rVV10, 25 bond lengths of adatoms on metals, Si and Ge were off by a mean 1.3% (0.03 Å), and the commonest site was right in all 30 layers, though for I on Ni(100) the lowest structure was a rebuilt one, and not the measured overlayer. It overbound H, O, Cl and I on metals by a mean 12% of the bond to the free atom (0.41 eV in 14 cases, against a mark of 8%), and by 28% in the four with a halogen. On those 14, rev-vdW-DF2 erred by 12% and RPBE by 5%. They take the lowest calculated coverage, which can be below the measured one. In r²SCAN+rVV10, eight changes of a work function, ionisation energy or electron affinity were off by a mean 38% (0.51 eV, against a mark of 25%), and 11 of 12 measured signs were right. The largest error was 87% (2.6 eV), for O on diamond, where the search found a rebuilt layer that the real surface needn't have. Against nine measured enthalpies of reactions among main-group gases, the bare electronic energies were off by a mean 2% (0.16 eV) in r²SCAN+rVV10, 8% in RPBE, 5% in rev-vdW-DF2 and 2% in HSE06. Against four of tungsten's fluorides, which also lack spin–orbit coupling, r²SCAN+rVV10 overbound by a mean 7% (0.9 eV). Removal energies haven't been checked against measurements, and aren't etch rates. They can jump by several eV between coverages, with how well the hole heals. Of about 1,600 whose remaining atoms another calculation also reached, a fifth were over 10% lower with the rest in its lowest known form. RPBE's removal energies can be far below the others'. In one test each on Si, TiN and HfO₂, relaxing the slabs in RPBE at its own volume raised them by 1, 5 and 19% (up to 0.65 eV), which closed under a fifth of that difference. A second search, twice as hard and from another seed, ended over 0.05 eV a cell above or below the first in 3 of 78 plain overlayers, and in 33 of 76 rebuilt layers. Those 33 differed by a median 3% of the mean reaction energy (0.04 eV), and four by over 10%. On the same structures and one k-point, VASP differed from our DFT code by a mean 0.7% in both 173 reaction energies (0.01 eV) and 100 removal energies (0.03 eV). Lower structures can still have been missed. A rebuilt layer's shift of levels depends on the structure that its search ended in, which all the methods share. In 76 such layers a second search moved it by a mean 22% (0.24 eV) in r²SCAN+rVV10, and by up to 2 eV, with a change of sign. It moved 78 plain overlayers' shifts by a mean 4%, and seven of those by 0.05 to 0.5 eV.", "lowest_structure_in_r²SCAN+rVV10": "Back bonds broken in the cell: 91. Added atoms that lie beneath a neighbour: 8. Atoms other than H, N, O, S and halogens that lie over 1.2 Å from the starting places that they best match: 20 Au (up to 3.4 Å; 12 lifted by over 1.5 Å, and at most 3.3). With so many moved, another matching of the atoms could give far fewer broken and new bonds.", "reaction_energies_eV (negative is downhill)": [{"reaction": "1/2 S₂(g) → S(surface)", "mean_from_the_starting_surface": {"r²SCAN+rVV10": -0.94, "RPBE": -0.65, "rev-vdW-DF2": -0.92}, "methods_on_its_sign": "they agree", "mean_from_12_to_16_in_the_cell": {"r²SCAN+rVV10": -0.59, "RPBE": -0.83, "rev-vdW-DF2": -0.68}}, {"reaction": "S(g) → S(surface)", "mean_from_the_starting_surface": {"r²SCAN+rVV10": -3.37, "RPBE": -2.99, "rev-vdW-DF2": -3.38}, "methods_on_its_sign": "they agree"}, {"reaction": "H₂S(g) → S(surface) + H₂(g)", "mean_from_the_starting_surface": {"r²SCAN+rVV10": -0.13, "RPBE": 0.12, "rev-vdW-DF2": -0.15}, "methods_on_its_sign": "they disagree, though the two with dispersion agree"}], "taking_off_an_atom": {"about": "The energy to take one atom of the surface into the gas, alone or with ligands from within 5 Å. PET-MAD-S ranked up to 12 unlike atoms that have enough within that reach, mostly with only their own and the nearest others, and DFT relaxed what the easiest of those left behind. That had no further search, so each value is an upper bound on its reaction's energy in this cell. A lone atom was taken from a modified site. Bonds and moves are net changes, since a like atom can drop into the hole. Only these products were tried.", "from_this_surface": [{"leaves_as": "Au(g)", "its_unpaired_electrons_in_r²SCAN+rVV10": 1, "energy_eV": {"r²SCAN+rVV10": 4.02, "RPBE": 3.2, "rev-vdW-DF2": 3.63}, "methods_on_the_sign": "they agree", "bonds_cut": {"Au–Au": 2, "Au–S": 2}, "net_bonds_gained_by_the_rest": {"Au–Au": 2, "S–S": 1}, "atoms_tried": 4, "largest_move_of_the_rest_Å": 1.88}], "from_the_starting_surface": [{"leaves_as": "Au(g)", "its_unpaired_electrons_in_r²SCAN+rVV10": 1, "energy_eV": {"r²SCAN+rVV10": 4.23, "RPBE": 2.85, "rev-vdW-DF2": 3.81}, "methods_on_the_sign": "they agree", "bonds_cut": {"Au–Au": 8}, "atoms_tried": 1, "largest_move_of_the_rest_Å": 0.12}]}, "the_modified_layer": {"about": "All in r²SCAN+rVV10, as means over each group. For the surface's own atoms, two numbers are the values before and after the modification. Bonds are judged by distance. A back bond joins two of the starting surface's atoms, other than H and terminal groups, and counts as broken once it's 25% longer or another atom has gone into it. ICOHP (more negative for a stronger covalent bond, and not a bond energy) and the bond order ICOBI come from our DFT code's own, still provisional projection, and compare only between bonds of the same elements. Bader's charges are left out where their basins are in doubt. Löwdin's depend on the projection, and show only trends.", "added_atoms": [{"atoms": "8 S, bonded to 3 Au", "height_over_those_Å": 0.78, "Bader_charge_e": -0.32, "Löwdin_charge_e": -0.47, "S–Au": {"length_Å": 2.313, "ICOHP_eV": -3.04, "ICOBI": 0.48}}, {"atoms": "4 S, bonded to 4 Au, with at least one of those over 0.6 Å above it", "height_over_those_Å": 0.04, "Bader_charge_e": -0.36, "Löwdin_charge_e": -0.54, "S–Au": {"length_Å": 2.423, "range_Å": [2.31, 2.54], "ICOHP_eV": -2.28, "ICOBI": 0.35}}, {"atoms": "4 S, bonded to 3 Au, with at least one of those over 0.6 Å above it", "height_over_those_Å": 0.46, "Bader_charge_e": -0.33, "Löwdin_charge_e": -0.53, "S–Au": {"length_Å": 2.338, "range_Å": [2.31, 2.37], "ICOHP_eV": -2.8, "ICOBI": 0.43}}], "lowest_and_highest_added_atom_over_the_starting_top_Å": [-0.75, 3.53], "mean_distance_to_the_nearest_like_added_atom_Å": {"S": 3.71}, "the_surface's_atoms": [{"atoms": "12 Au, bonded to 1 S of the added atoms", "rise_Å": -0.08, "Bader_charge_e": [0.04, 0.09], "change_of_Löwdin_charge_e": 0.1, "back_bonds_an_atom": {"before": 12.0, "kept": 7.3, "broken": 4.7}, "kept_back_bonds": {"to": "Au", "length_Å": [2.9, 2.877], "ICOHP_eV": [-0.67, -0.71], "ICOBI": [0.093, 0.107]}}, {"atoms": "8 Au, bonded to 2 S of the added atoms", "rise_Å": 1.45, "Bader_charge_e": [-0.05, 0.2], "change_of_Löwdin_charge_e": 0.36, "back_bonds_an_atom": {"before": 8.0, "kept": 3.6, "broken": 4.4}, "kept_back_bonds": {"to": "Au", "length_Å": [2.895, 3.161], "ICOHP_eV": [-0.77, -0.46], "ICOBI": [0.127, 0.069]}}, {"atoms": "12 lifted Au, bonded to 2 S of the added atoms", "rise_Å": 2.71, "Bader_charge_e": [-0.02, 0.19], "change_of_Löwdin_charge_e": 0.29, "back_bonds_an_atom": {"before": 9.3, "kept": 3.1, "broken": 6.2}, "kept_back_bonds": {"to": "Au", "length_Å": [2.896, 3.103], "ICOHP_eV": [-0.74, -0.46], "ICOBI": [0.119, 0.08]}}], "broken_back_bonds_in_the_cell": 91}, "levels_eV": {"work_function_before_and_after": {"r²SCAN+rVV10": [5.12, 6.01], "RPBE": [4.85, 5.67], "rev-vdW-DF2": [5.31, 6.0]}, "its_change": {"r²SCAN+rVV10": 0.89, "RPBE": 0.82, "rev-vdW-DF2": 0.7}}, "other_structures": {"others_that_r²SCAN+rVV10_relaxed_to_within_0.01_to_0.2_eV_a_cell": 2, "some_with_other_sites_or_bonds (which needn't be the next lowest)": [{"r²SCAN+rVV10_energy_above_this_one_eV_a_cell": 0.74, "added_atoms": "6 S bonded to 3 Au; 5 S bonded to 3 Au, with at least one of those over 0.6 Å above it; 4 S bonded to 4 Au, with at least one of those over 0.6 Å above it; 1 S bonded to 2 Au, with at least one of those over 0.6 Å above it. Broken bonds of the surface's own: 73. New ones: 3."}]}, "structure": {"about": "Relaxed in r²SCAN+rVV10, in Cartesian Å, and without its 44 deepest atoms.", "cell": [[11.597, 0.0, 0.0], [0.0, 11.597, 0.0], [0.0, 0.0, 28.0]], "added": ["S 2.56 6.74 13.71", "S 2.56 0.94 13.71", "S 8.36 6.74 13.71", "S 8.36 0.94 13.71", "S 6.14 9.66 13.52", "S 0.34 3.86 13.52", "S 6.14 3.86 13.52", "S 0.34 9.66 13.52", "S 3.55 9.02 10.30", "S 3.55 3.22 10.30", "S 9.34 3.22 10.30", "S 9.34 9.02 10.30", "S 0.78 6.58 9.43", "S 0.78 0.78 9.43", "S 6.58 6.58 9.43", "S 6.58 0.78 9.43"], "others": ["Au 4.36 8.19 13.44", "Au 4.36 2.39 13.44", "Au 10.16 2.39 13.44", "Au 10.16 8.19 13.44", "Au 4.36 11.12 13.41", "Au 4.36 5.32 13.41", "Au 10.16 5.32 13.41", "Au 10.16 11.12 13.41", "Au 1.73 3.76 11.67", "Au 7.53 9.56 11.67", "Au 1.73 9.56 11.67", "Au 7.53 3.76 11.67", "Au 1.63 6.68 11.60", "Au 1.63 0.88 11.60", "Au 7.43 6.68 11.60", "Au 7.43 0.88 11.60", "Au 4.98 4.95 9.79", "Au 4.98 10.75 9.79", "Au 10.78 4.95 9.79", "Au 10.78 10.75 9.79", "Au 8.56 11.59 8.09", "Au 8.56 5.79 8.09", "Au 2.77 5.79 8.09", "Au 2.77 11.59 8.09", "Au 0.00 2.78 8.08", "Au 0.00 8.58 8.08", "Au 5.80 2.78 8.08", "Au 5.80 8.58 8.08", "Au 2.86 2.90 8.06", "Au 2.86 8.70 8.06", "Au 8.66 8.69 8.06", "Au 8.66 2.90 8.06", "Au 10.19 4.39 6.20", "Au 10.19 10.19 6.20", "Au 4.39 4.39 6.20", "Au 4.39 10.19 6.20"]}, "run_times": ["r²SCAN+rVV10 relaxation of the starting surface in our DFT code, with other functionals' single points (80 atoms): 1,830 s on 16 vCPUs (AMD EPYC).", "r²SCAN+rVV10 relaxations of a gas in our DFT code, with other functionals' single points, 5 runs (1 to 3 atoms): 29 to 671 s each on 8 vCPUs (AMD EPYC).", "relaxations with the treatment undone, on the learned potential PET-MAD-S (1.6): 18 s on 32 vCPUs (AMD EPYC).", "r²SCAN+rVV10 relaxations of the surfaces that products leave behind, in our DFT code, with other functionals' single points, 2 runs (79 to 95 atoms): 999 to 3,022 s each on 32 vCPUs (AMD EPYC, Intel Xeon).", "basin hopping on the learned potentials PET-MAD-XS and PET-MAD-S (1.6), 4 runs (96 atoms): 2,429 to 2,734 s each on 16 vCPUs (AMD EPYC).", "random changes to structures, with no calculation: 7 s on 4 vCPUs (AMD EPYC).", "relaxations with a learned potential, and not DFT, 4 runs (96 atoms): 3 to 27 s each on one shared H100.", "r²SCAN+rVV10 relaxations of a coverage's candidates in our DFT code, with other functionals' single points, 2 runs (96 atoms): 3,214 to 5,386 s each on 32 vCPUs (AMD EPYC 9755, Intel Xeon 6975P-C)."]}